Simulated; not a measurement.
{"formula": "Sr3LaMnCrO8", "space_group": "Amm2", "property": "orbital make-up of the electronic states", "method": {"name": "r²SCAN+U (U = 1.7 eV on Mn and 1 eV on Cr), with Löwdin's projections of the states", "program": "our DFT code", "known_error": "In our tests on eleven compounds of Cr to Ni, VASP's U, which acts on other orbitals than our DFT code's, gave the d states 1 to 9 points more of the valence edge, in one made the lowest empty state another band's, and moved the d states' centre up by up to 0.4 eV and the anion's p down by up to 0.6 in the five where those were compared, while another choice of orbitals often changes a share by 10 to 60% of itself."}, "notes": ["Our DFT code projects the states on free atoms' orbitals, made orthogonal by Löwdin's method, and our own script averages over energy, so counts and shares are approximate.", "A shell's centre is the mean energy of the middle 80% of its filled states, over all its element's atoms, and its marks are the means around their 10% and 90% points. Its count includes its share of the bonds, so a formally empty shell has one too.", "What a shell has below the lowest energy that is counted, as in the 2s bands of N, O and F, is left out, so its count can be short.", "Energies are from the valence-band top, and states are counted down to −12 eV. A shell may have gaps between its marks, so its centre is a mean and needn't be a level. Weight in a distant band can pull a mark far out, and the centre too.", "The U lowers the filled states of the shell that it acts on and raises the empty ones, so these figures depend on its size.", "The shares of the highest filled and the lowest empty state are means over any states that are degenerate with them. Those within 0.3 eV can differ, since a flatter band nearby can outweigh that state.", "The rest of the states lies in shells that aren't named, such as most elements' outer s, or in no orbital, as between the atoms. Most metals' empty p shells aren't projected on, so their neighbours' counts and shares take in part of that weight.", "The empty d shell of Sr is projected on for the shares, and not for the counts.", "The d shells of Sr and La are wide enough to take in part of the neighbours' states, so their weight in the filled states can be too high.", "The f shell of La is empty in the free atom, so its count is mixed in from other states, and its weight in the filled states depends much on the projection.", "The remaining notes are on the crystal's structure and ground state.", "In our tests on oxides, the gap in r²SCAN with a U missed measured ones by 0.5 eV on average, and was about as often too wide as too narrow.", "r²SCAN+U can choose the wrong magnetic order, or give one to a crystal that really has none."], "structure": {"cell": {"a": 5.405, "b": 5.415, "c": 12.484}, "sites": [["Sr", "2a", 0, 0, 0], ["Sr", "2a", 0, 0, 0.2856], ["Sr", "2b", 0.5, 0, 0.4975], ["La", "2b", 0.5, 0, 0.7831], ["Mn", "2a", 0, 0, 0.6396], ["Cr", "2b", 0.5, 0, 0.1398], ["O", "2a", 0, 0, 0.4859], ["O", "2a", 0, 0, 0.8005], ["O", "2b", 0.5, 0, 0.3014], ["O", "2b", 0.5, 0, 0.9735], ["O", "8f", 0.2476, 0.2423, 0.6437]], "relaxed_in": "r²SCAN+U (U = 1.7 eV on Mn and 1 eV on Cr)", "starting_structure": "a calculated one from the Materials Project"}, "values": {"filled_shells": {"La 5d": {"electrons_per_atom": 1.2, "centre_eV": -3.14, "lower_mark_eV": -5.1, "upper_mark_eV": -1.6}, "La 4f": {"electrons_per_atom": 0.2, "centre_eV": -2.33, "lower_mark_eV": -4.4, "upper_mark_eV": -1.2}, "Mn 3d": {"electrons_per_atom": 4.8, "centre_eV": -4.69, "lower_mark_eV": -6.1, "upper_mark_eV": -1.8}, "Cr 3d": {"electrons_per_atom": 4.1, "centre_eV": -2.48, "lower_mark_eV": -5.1, "upper_mark_eV": -0.3}, "O 2p": {"electrons_per_atom": 5.1, "centre_eV": -2.84, "lower_mark_eV": -5.2, "upper_mark_eV": -1.4}}, "shares_within_0.3_eV_of_the_valence_band_top_percent": {"Cr 3d": 53, "O 2p": 41, "Sr 4d": 2, "La 5d": 1, "Mn 3d": 1, "La 4f": 1, "the rest": 2}, "shares_within_0.3_eV_of_the_conduction_band_bottom_percent": {"Mn 3d": 50, "O 2p": 21, "Cr 3d": 18, "Sr 4d": 1, "the rest": 9}, "shares_of_the_highest_filled_state_percent": {"Cr 3d": 55, "O 2p": 39, "Sr 4d": 2, "La 5d": 1, "La 4f": 1, "the rest": 1}, "shares_of_the_lowest_empty_state_percent": {"Mn 3d": 50, "Cr 3d": 26, "O 2p": 13, "Sr 4d": 1, "the rest": 9}}, "ground_state": {"method": "r²SCAN+U", "program": "our DFT code", "energy_above_hull_meV_per_atom": 0, "magnetic_order": "ferrimagnetic"}, "run_times": {"this_property": ["Our DFT code, r²SCAN+U single point with density of states, 2 runs (14 atoms, 5×5×5 k-mesh, 1,210-point k-mesh for the density of states, spin-polarised): 71 to 86 s each on 16 vCPUs (AMD EPYC).", "Of these, the runs added for the analysis of the shells (methods run: r²SCAN+U) used 23 vCPU-minutes.", "Of these, the runs added for the analysis of the band edges (methods run: r²SCAN+U) used 19 vCPU-minutes.", "A calculation may also rest on runs that weren't added for it."]}}